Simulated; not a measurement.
{"formula": "YBi(PO4)2", "space_group": "I-4m2", "property": "point defect", "of": {"defect": "Zr on Y's site"}, "method": {"name": "r²SCAN supercell at one k-point, searched from several starting structures in PBEsol, corrected for its size, and set against HSE06's band edges", "program": "VASP 6.6.1, with our DFT code for the band edges and the permittivity, and pydefect 0.10.1 for the correction"}, "notes": ["Charges from +1 to −3 were calculated, in a supercell of 72 atoms whose images lie 9.9 Å apart. There, at one mean-value k-point, away from Γ, VASP relaxed 21 defect structures with PBEsol, and then, with r²SCAN, the best at each charge that the defect held. A relaxation stops, often at its first step in the second functional, once it is predicted to gain under 4 meV more in the first or 8 meV in the second, and that gain is counted. One that runs out of steps may have up to 50 meV left. The size correction (after Kumagai and Oba) uses a static permittivity of 13.4 to 16.6 by axis.", "Where Zr has a partly filled d or f shell, its levels are less sure, since r²SCAN misplaces such a shell.", "Its structure at a charge of −1 isn't described here, and may differ by bonds that are broken or made. Only the nearest neighbours are listed, so longer bonds may be left out. In such a compound of Bi, HSE06's gap may be too wide as well as too narrow, and the levels' depths err with it. The edges' error also passes into the formation energies of charged states, and of those with a shallow or localised carrier.", "The remaining notes are on the crystal's structure and ground state.", "With spin–orbit coupling a gap in r²SCAN is usually too narrow, so it needn't be nearer the real one than the gap without."], "caution": "Some of these results are doubtful; see the notes after them.", "values": {"host_band_gap_eV": 6.24, "stable_charges": null, "transition_levels": [{"charges": "+1/0", "above_valence_band_eV": 4.47, "below_conduction_band_eV": 1.77}, {"charges": "0/-1", "above_valence_band_eV": null, "below_conduction_band_eV": null}], "formation_energy_with_fermi_level_at_valence_band_top_eV": {"+1": -2.37, "0": 2.1, "-1": null}, "formation_energy_with_fermi_level_in_mid_gap_eV": 0.75, "growth_for_these_energies": {"favours_the_defect": "most", "chemical_potentials_from_elements_at_0_K_eV": {"Zr": -6.21, "Y": -7.27}, "in_equilibrium_with": ["the phases into which the crystal would decompose, in its place", "elemental Bi", "solid BiPO₄ from the Materials Project", "solid YPO₄ from the Materials Project", "solid ZrP₂O₇ (structure by analogy)", "solid Zr₂O(PO₄)₂ from the Materials Project"]}, "unpaired_electrons": {"+1": 0, "0": 1, "-1": 0}, "capture_of_a_carrier": {"charge_before": 0, "captures": "hole", "zero_phonon_line_eV": 4.47, "relaxation_energy_eV": 1.09, "mean_phonon_energy_meV": 83, "huang_rhys_factor": 13.2, "classical_barrier_to_nonradiative_capture_eV": 2.61, "emission_peak_if_radiative_eV": 3.38, "emission_width_at_300_K_eV": 0.74}}, "structure": {"cell": {"a": 7.015, "c": 6.11}, "sites": [["Y", "2a", 0, 0, 0], ["Bi", "2c", 0, 0.5, 0.25], ["P", "2b", 0, 0, 0.5], ["P", "2d", 0, 0.5, 0.75], ["O", "8i", 0.1696, 0, 0.6606], ["O", "8i", 0.3247, 0, 0.0966]], "relaxed_in": "r²SCAN", "starting_structure": "a calculated one, made by putting other elements into a structure from the Materials Project or the Crystallography Open Database and relaxing it with the learned potential PET-OMat"}, "ground_state": {"method": "r²SCAN", "program": "our DFT code", "energy_above_hull_meV_per_atom": 22, "magnetic_order": "none"}, "notes_on_the_results": {"notes": ["Aligned by the mean electrostatic potential, HSE06's valence-band top lies 0.58 eV below r²SCAN's, and its conduction-band bottom 0.23 eV above r²SCAN's, whose gap is 5.43 eV with the supercell's settings. These values leave out spin–orbit coupling, which narrows the ground state's gap by 1.26 eV. Unless it is said below, a deep level stays put while those edges move, so its depth changes by that edge's shift.", "At a charge of +1, it has 8 O at 2.26 Å, where Y had 8 O at 2.35 to 2.39 Å. At a charge of 0, with one unpaired electron and 97% of the atoms' spin on one Zr, it has 8 O at 2.32 to 2.35 Å, where Y had 8 O at 2.35 to 2.39 Å. At a charge of −2, with one unpaired electron and 78% of the atoms' spin on one Zr, it has 7 O at 2.26 to 2.48 Å, where Y had 8 O at 2.35 to 2.39 Å (of which 1 O is now 3.40 Å away), and one O atom has moved 1.3 Å away from the defect's site. At a charge of −3, it has 7 O at 2.29 to 2.49 Å and 1 Bi at 2.77 Å, where Y had 8 O at 2.35 to 2.39 Å (of which 1 O is now 3.51 Å away), and one O atom has moved 1.4 Å away from the defect's site.", "These energies put the crystal 22 meV per atom above its competing phases of other formulas, which is within the functional's error, so it is taken as level with them, which narrows the chemical potentials' range or fixes them.", "At a charge of 0 the defect can capture a hole from the valence-band top, which frees 4.47 eV. The atoms then move, by 2.2 amu^½ Å in mass-weighted distance, and give 1.09 eV to phonons, so the emission peaks at 3.38 eV. Of that relaxation, 0.49 eV is the correction for the cell's size, mostly for the ions' polarisation beyond it. The motion and its forces are only those within the cell. By the forces that set off that motion, the phonons' mean energy is 83 meV, and so the Huang–Rhys factor is 13. That makes the band 0.71 eV wide at half its height in the cold, and 0.74 eV at 300 K. The two states' parabolas cross 2.6 eV up, which is the classical barrier to capture without light. Any error in HSE06's gap passes into these energies. Stiff modes rule the phonons' mean energy, so the Huang–Rhys factor is a lower bound. The hole is taken from its band's edge, though by this method it first traps itself in this crystal, by 0.34 eV, which would lower the zero-phonon line by as much. In our tests in GaN, this method's emission peaks were 0.15 to 0.9 eV too low.", "At a charge of −2, but for the move of the conduction-band bottom to HSE06's, electrons are bound hardly more deeply than in the perfect crystal, if at all, and may lie on the host. So that charge isn't counted. The closed shell at a charge of −1 came out unstable beside a stable open one, from whose structure it wasn't started. So a lower form or spin of it may have been missed, and its energy and levels aren't settled. Whether a charge more negative than −1 is stable isn't known, since that turns on an energy that this method can't give.", "These numbers aren't settled, and are only for information. The charges that came out stable are +1, 0, −2 and −3. With the Fermi level at the valence-band top, the formation energy came out at 7.64 eV at a charge of −1, 12.58 eV at −2 and 18.22 eV at −3. Counted from the valence-band top, the runs put the level (0/−2) at 5.24 eV and the level (−2/−3) at 5.65 eV.", "O₂ is taken as no richer than at 1000 K and 1 bar, and all else is at 0 K. With the Fermi level less than 2.37 eV above the valence-band top its energy is below zero, so it would form until it had pushed the Fermi level back.", "The remaining notes are on the crystal's structure and ground state.", "Without spin–orbit coupling, a wide gap in r²SCAN of an oxide of Bi is typically within about 10% of the measured edge of absorption."], "on_the_method": {"known_error": "Twenty donors' levels were 0.15 eV from measured ones on average, but the seven deeper than 0.1 eV were 0.4 off and the worst 1.4; formation energies were 0.5 eV off for Schottky and Frenkel pairs, nearly all in halides, and a like calculation of neutral oxygen vacancies was 0.8 eV off."}}, "run_times": {"this_property": ["Our DFT code, r²SCAN single point (12 atoms, 4×4×4 k-mesh): 8 s on 4 vCPUs (AMD EPYC).", "Our DFT code, HSE06 single point with band energies (12 atoms, 32 k-points, bands at 2 k-points): 12 s on 16 vCPUs (AMD EPYC).", "Our DFT code, r²SCAN single point with band energies (12 atoms, 5×5×5 k-mesh, bands at 4 k-points): 9 s on 4 vCPUs (Intel Xeon).", "Our DFT code, r²SCAN DFPT Γ-point phonons, permittivity and Born charges with their ground state (12 atoms, 4×4×4 k-mesh, further k-points of its own for the field's response): 21 s on 16 vCPUs (AMD EPYC).", "pydefect, finite-size charge corrections, 24 runs: 1 to 3 s each on 4 vCPUs (AMD EPYC), summing to 47 s.", "Its runs, timed or not, include those on the perfect crystal, and any on an element, but not those behind its hull of competing phases."]}}